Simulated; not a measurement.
{"material": "rutile TiO₂ with 2 Al for Ti and 1 O vacancy in 16 formula units, in the lowest arrangement found, as a (110) film strained 50% of the way to the lattice of IrO₂", "wanted": "its permittivity, soft modes and gap, as a capacitor's dielectric", "series": ["rutile TiO₂ with 2 Al for Ti and 1 O vacancy in 16 formula units, in the lowest arrangement found, as a (110) film strained 50% of the way to the lattice of an electrode: the electrode changes", "rutile TiO₂ with 2 Al for Ti and 1 O vacancy in 16 formula units, in the lowest arrangement found, as a (hkl) film strained 50% of the way to the lattice of IrO₂: the film's plane changes", "rutile TiO₂ with 2 Al for Ti and 1 O vacancy in 16 formula units, in the lowest arrangement found, as a (110) film strained towards the lattice of IrO₂: the share of the misfit changes", "rutile TiO₂ with n times 2 Al for Ti and 1 O vacancy, in the lowest arrangement found, as a (110) film strained 50% of the way to the lattice of IrO₂: the share changes"], "method": "Plane-wave PAW DFT in VASP 6.6.1 (a patched build, r10), at 0 K and without spin, in a neutral periodic cell, Ti₁₄Al₂O₃₁. It has a cutoff of 600 eV, mostly the GW potentials, a correction for Pulay stress, and 8 k-points, moved a quarter of a step off Γ. The learned potential PET-MAD relaxed all 44 distinct arrangements of the added and missing atoms, and the film keeps the stress-free cell's. It then searched for distortions from 33 shaken starts, and PBEsol relaxed its lowest 2 minima and went on from the lowest. The arrangements had two searches, of which the second and longer favoured symmetric ones, and replaced the first only if PBEsol put it 3 meV per formula unit lower. Each functional relaxed the atoms and the lattice itself, and went on downhill wherever a vibration at Γ was unstable, alone or with a strain, whose stiffness was taken from the learned potential. So only distortions with this cell's period were tried. The film is a bulk cell with no surfaces, which can stretch and shear out of its plane. Its strain is counted from the stress-free cell's lattice in the same functional, with the shear that its dopants' order gives it, and is positive in tension. The electrode gives only its lattice, which is relaxed in that functional without spin. The misfit is between the two crystals' lattices, each averaged to its ideal phase's symmetry. Force constants are by central differences: along all 138 directions in PBEsol, and along the soft and polar ones (16 in r²SCAN+rVV10 and 17 in the LDA) in the others, with PBEsol's between the rest. Optical permittivities and Born charges are by perturbation theory, which VASP doesn't have for meta-GGAs. So each permittivity that is labelled r²SCAN+rVV10 has that functional's structure and forces, but PBEsol's optical part and Born charges on that structure. For fields of 1 MV/cm, the atoms are relaxed at fixed strain under the field's forces on their zero-field Born charges, with the symmetry that the field leaves. Gaps are on a finer mesh through Γ. A hybrid's is for the r²SCAN+rVV10 structure, as PBEsol's gap there plus the hybrid's change from it on a coarse mesh. The dielectric-dependent hybrid is PBE0 with its share of exact exchange set to 1 over PBEsol's mean optical permittivity there.", "definitions": "Permittivities are relative and at fixed strain, for one domain with classical ions at 0 K, and have no part from moving walls, hopping defects or carriers. a, b and c are the conventional axes of the ideal rutile structure, as this cell deforms them. Where it shears them, values along a, b and c are along the three perpendicular directions that lie nearest to them. A mean is a third of the trace. A numerical range is for every force constant being 0.1 eV/Å² stiffer or softer, and a permittivity is given as over a value where a direction that carries a dipole is too flat to resolve. The permittivity between two fields is the change in electric displacement over the change in field, each applied to the relaxed cell. An axis's soft mode is the lowest transverse vibration that gives at least a tenth of the ions' permittivity along it, or else the one that gives most. Where several give about a tenth, a slight change in the forces can change which that is. Even with no strain, a film's plane can split equal vibrations, and so their share. A negative frequency is an imaginary one. A polar distortion is one that allows a polarisation which the ions on their ideal sites wouldn't, and may be only a dopant's off-centring. Shifts are from the nearest ideal sites, less the anions' mean shift. Their polarisation has no part from the electrons, and includes that of the atoms that move around a dopant or vacancy, which isn't ferroelectricity. Space groups hold within 0.012 Å, and coordinations are Hoppe's effective ones. A cell's framework is the bonds of the cations on Ti's sites, up to 1.3 times each one's mean length. The cell counts as its phase while it keeps most of the ideal framework's bonds, gains few others, and keeps roughly its shape, so it may be tilted, distorted, or rebuilt around a dopant.", "known_errors": ["Against measurements, where the first method is judged by marks that were set beforehand. In these checks alone, a cell with any polar distortion counts as having a 1/ε of 0, since none of the measured crystals is ferroelectric.", "1/ε of rutile, anatase, SnO₂ and GeO₂ at room temperature, in r²SCAN+rVV10, PBEsol and the LDA: 7 values are off by a mean 27%, 31% and 21%, or with signs −23%, −31% and −19% (mark 20%). That misses.", "1/ε of rutile, titanates and BaZrO₃ under 50 K, in r²SCAN+rVV10, PBEsol and the LDA: 6 values are off by a mean 32%, 49% and 31%, or with signs −27%, −49% and −2.7% (mark 20%). That misses.", "1/ε between undoped oxides or their axes, in r²SCAN+rVV10, PBEsol and the LDA: 20 changes are off by 23%, 24% and 26% of their mean size (mark 50%); the sign is right in 20, 20 and 20 of 20 (mark 80%). That passes. Scored again afterwards, with each polar cell's own permittivity: 20 changes are off by 24%, 26% and 26% of their mean size; the sign is right in 20, 19 and 20 of 20.", "1/ε with doping or alloying, in rutile, perovskites and MgO, where Al in rutile has only a sign, in r²SCAN+rVV10, PBEsol and the LDA: 7 changes are off by 132%, 122% and 136% of their mean size (mark 50%); the sign is right in 8, 5 and 7 of 10 (mark 80%). That misses. Scored again afterwards, with each polar cell's own permittivity: 7 changes are off by 62%, 72% and 63% of their mean size; the sign is right in 8, 6 and 7 of 10.", "Anatase's soft mode under strain, with no measurement on strained rutile, in r²SCAN+rVV10, PBEsol and the LDA: 3 changes are off by 113%, 121% and 62% of their mean size (mark 50%); the sign is right in 3, 3 and 3 of 3 (mark 100%). That misses.", "SrTiO₃'s permittivity between ±1 MV/cm at room temperature, from a fit that is probably extrapolated, and which of two directions in rutile a field lowers more, in r²SCAN+rVV10, PBEsol and the LDA: 1 value is off by 39%, 54% and 17%, or with signs 39%, 54% and 17% (mark 30%); the sign is right in 1, 1 and 1 of 1 (mark 100%). That misses.", "Undoped oxides' soft modes at room temperature, in r²SCAN+rVV10, PBEsol and the LDA: 11 values are off by a mean 17%, 27% and 15%, or with signs −14%, −27% and −9% (mark 15%). That misses.", "Lattice constants from rutile to RuO₂, IrO₂ and SnO₂, in r²SCAN+rVV10, PBEsol and the LDA: 6 changes are off by 10%, 17% and 16% of their mean size (mark 20%); the sign is right in 6, 6 and 6 of 6 (mark 100%). That passes.", "Undoped oxides' lattice constants at room temperature, in r²SCAN+rVV10, PBEsol and the LDA: 12 values are off by a mean 0.2%, 0.3% and 1.2%, or with signs −0.2%, −0.3% and −1.2% (mark 0.5%). That passes.", "Undoped oxides' optical permittivity, which for the first method is PBEsol's on its structure, in r²SCAN+rVV10, PBEsol and the LDA: 7 values are off by a mean 15%, 16% and 15%, or with signs 15%, 16% and 15% (mark 10%). That misses.", "Undoped oxides' gaps, mostly optical ones, in HSE06, the dielectric-dependent hybrid, r²SCAN+rVV10, PBEsol and the LDA: 18 values are off by a mean 8%, 6%, 29%, 42% and 40%, or with signs −2.6%, 3.0%, −29%, −42% and −40% (mark 10%); 11 changes are off by 38%, 20%, 38%, 48% and 43% of their mean size (mark 50%); the sign is right in 10, 11, 10, 9 and 10 of 11 (mark 80%). That passes.", "Undoped rutile TiO₂ is much too soft here. Its permittivity in r²SCAN+rVV10 is about 270 along a and 440 along c, against a measured 90 and 167 at room temperature, and 115 and 251 at 4 K (Samara and Peercy). So it probably turns polar too readily with strain or dopants. In PBEsol even the stress-free crystal distorts, by its vibration at (½, ½, ¼), which the real one doesn't.", "A ferroelectric cell's permittivity is that of one frozen domain. So a dopant or strain that makes it more polar can lower it here, and yet raise it at room temperature, by bringing the Curie point nearer. No such permittivity has a check against measurements.", "A finer k-mesh moved a soft mode's force constant by up to 0.1 eV/Å² in rutile, anatase and SrTiO₃, which is about 3% of a permittivity of 100, and 30% of one of 1,000. Equivalent axes can differ by as much. Four cases were repeated whole on finer meshes, which moved their gaps by under 1%.", "In the first 63 repeats in Quantum ESPRESSO, with other potentials, PBEsol's 1/ε differed by a median 3%. Soft crystals differed more: KTaO₃'s permittivity was about 330 here and 2,500 there, and BaO's 109 and 75.", "A doped cell is one arrangement, and not an average over them. So the arrangement, and the cell's shape, can decide the sign of a change, and of a trend with the share.", "The learned potential slightly favours polar forms. Of the first 135 cells that were searched again from another seed, two ended lower, by 1 and 4 meV per formula unit. "], "doubts": ["Some of these results are doubtful; see the notes after them."], "static_permittivity_normal_to_the_film": {"r²SCAN+rVV10": 71.2, "PBEsol": 66.5, "LDA": 65.5}, "static_permittivity_along_a_b_c": {"r²SCAN+rVV10": [72.3, 72.3, 92.7], "PBEsol": [73.0, 73.0, 85.2], "LDA": [71.0, 71.0, 101]}, "mean_static_permittivity": {"r²SCAN+rVV10": 79.1, "PBEsol": 77.1, "LDA": 81.0}, "principal_static_permittivities": {"r²SCAN+rVV10": [70.2, 73.4, 93.7], "PBEsol": [66.5, 79.5, 85.3], "LDA": [65.3, 76.5, 101]}, "optical_permittivity_along_a_b_c": {"PBEsol on the r²SCAN+rVV10 structure": [6.32, 6.32, 7.32], "PBEsol": [6.24, 6.24, 7.16], "LDA": [6.38, 6.38, 7.39]}, "normal to the film": {"static_permittivity's_numerical_range": {"r²SCAN+rVV10": [68.8, 73.8], "PBEsol": [64.4, 68.8], "LDA": [63.6, 67.7]}, "permittivity_between_fields_of_±1_MV_per_cm": {"r²SCAN+rVV10": 71.4, "PBEsol": 66.5, "LDA": 65.9}, "polarisation_gained_in_each_field_uC_per_cm2": {"r²SCAN+rVV10": [6.09, 6.37], "PBEsol": [5.7, 5.91], "LDA": [5.63, 5.86]}, "energy_stored_in_each_field_J_per_cm3": {"r²SCAN+rVV10": [3.01, 3.19], "PBEsol": [2.82, 2.95], "LDA": [2.79, 2.94]}}, "soft_mode_along_a_b_c_per_cm": {"r²SCAN+rVV10": [99, 99, 125], "PBEsol": [70, 70, 102], "LDA": [99, 99, 123]}, "its_share_of_the_ions'_permittivity": {"r²SCAN+rVV10": [0.18, 0.18, 0.11], "PBEsol": [0.11, 0.11, 0.16], "LDA": [0.14, 0.14, 0.11]}, "the_cell's_lowest_and_highest_optical_vibration_per_cm": {"PBEsol": [70, 873]}, "gap_eV": {"r²SCAN+rVV10": 2.39, "PBEsol": 2.06, "LDA": 1.97, "HSE06": 3.58, "dielectric-dependent hybrid": 3.38}, "dielectric-dependent_hybrid's_share_of_exact_exchange": 0.15, "space_group": {"r²SCAN+rVV10": "Cm, with a polar distortion", "PBEsol": "Cm, with a polar distortion", "LDA": "Cm, with a polar distortion"}, "a_b_c_A": {"r²SCAN+rVV10": [4.515, 4.515, 3.051], "PBEsol": [4.524, 4.524, 3.044], "LDA": [4.48, 4.48, 3.026]}, "angles_deg": {"r²SCAN+rVV10": [90.0, 90.0, 89.1], "PBEsol": [90.0, 90.0, 88.9], "LDA": [90.0, 90.0, 89.1]}, "volume_per_formula_unit_A3": {"r²SCAN+rVV10": 31.09, "PBEsol": 31.15, "LDA": 30.37}, "mean_polar_shift_of_Ti_along_a_b_c_A": {"r²SCAN+rVV10": [0.039, 0.039, 0.078], "PBEsol": [0.041, 0.041, 0.094], "LDA": [0.038, 0.038, 0.075]}, "polarisation_of_the_ions'_shifts_by_formal_charges_uC_per_cm2": {"r²SCAN+rVV10": 16.6, "PBEsol": 19.4, "LDA": 16.4}, "as_a_film": {"normal_along_a_b_c": [0.71, 0.71, 0.0], "electrode's_a_c_A": {"r²SCAN+rVV10": [4.474, 3.161], "PBEsol": [4.472, 3.154], "LDA": [4.44, 3.14]}, "strain_of_a_c_that_sets_the_plane_percent": {"r²SCAN+rVV10": [-1.03, 3.74], "PBEsol": [-1.17, 3.78], "LDA": [-1.06, 3.9]}, "mean_stress_in_the_plane_GPa": {"r²SCAN+rVV10": 5.7, "PBEsol": 5.1, "LDA": 6.2}, "energy_over_the_stress-free_cell_meV_per_formula_unit": {"r²SCAN+rVV10": 43.2, "PBEsol": 39.9, "LDA": 46.3}}, "what_explains_them_in_r²SCAN+rVV10": {"by_element": {"Al": {"mean_bond_A": 1.915, "shortest_bond_A": 1.893, "coordination": 6.0, "largest_shift_A": 0.07, "mean_PBEsol_born_charge_along_a_b_c_e": [3.97, 3.97, 3.5]}, "Ti": {"mean_bond_A": 1.94, "shortest_bond_A": 1.759, "coordination": 5.4, "largest_shift_A": 0.42, "mean_PBEsol_born_charge_along_a_b_c_e": [5.56, 5.56, 6.65]}, "O": {"largest_shift_A": 0.19, "mean_PBEsol_born_charge_along_a_b_c_e": [-2.77, -2.77, -3.23]}}, "framework's_bonds": {"ideal": 93, "lost": 0, "new": 0}, "cations_on_the_sites_beside_each_anion_vacancy": ["Ti Ti Ti"], "valence_edge": {"over_the_mean_potential_at_the_oxygen_cores_eV": 122.74, "elements'_shares": {"O": 0.99}}, "conduction_edge": {"over_the_mean_potential_at_the_oxygen_cores_eV": 125.13, "elements'_shares": {"Ti": 0.94, "O": 0.05}}}, "changes": {"from": "rutile TiO₂ with 2 Al for Ti and 1 O vacancy in 16 formula units, in the lowest arrangement found, as a (110) film at 0% biaxial strain", "1000 over the static permittivity normal to the film": {"r²SCAN+rVV10": 6.2, "PBEsol": 8.7, "LDA": 5.5, "methods_agree_on_the_sign": "yes"}, "1000 over the mean static permittivity": {"r²SCAN+rVV10": 9.9, "PBEsol": 7.2, "LDA": 7.3, "methods_agree_on_the_sign": "yes"}, "the permittivity between fields of ±1 MV/cm normal to the film": {"r²SCAN+rVV10": -30.6, "PBEsol": -59.5, "LDA": -22.2, "methods_agree_on_the_sign": "yes"}, "the gap, in eV": {"r²SCAN+rVV10": 0.08, "PBEsol": 0.05, "LDA": 0.04, "HSE06": 0.07, "dielectric-dependent hybrid": 0.08, "methods_agree_on_the_sign": "yes"}}, "r²SCAN+rVV10_structure": {"cell_A": [[4.552, 4.552, 6.1], [4.552, 4.552, -6.103], [-4.478, 4.478, -6.102]], "fractional_positions": {"Al": "0.1221 0.3681 0.0000; 0.3643 0.1257 0.0000", "Ti": "0.0062 0.0091 0.0000; 0.1296 0.8668 0.4955; 0.0121 0.4818 0.5110; 0.3782 0.6163 0.4959; 0.2557 0.2379 0.4977; 0.6341 0.3623 0.5045; 0.5010 0.9928 0.4890; 0.8823 0.1122 0.5041; 0.2695 0.7613 0.0000; 0.6307 0.9220 0.0000; 0.4735 0.4763 0.0000; 0.9170 0.6348 0.0000; 0.7585 0.2722 0.0000; 0.7580 0.7356 0.5023", "O": "0.0939 0.0965 0.5000; 0.2204 0.2749 0.7007; 0.4695 0.0212 0.7038; 0.0170 0.4749 0.2971; 0.1143 0.5912 0.0000; 0.2724 0.2229 0.3010; 0.1470 0.1514 0.0000; 0.3362 0.3404 0.0000; 0.5869 0.1191 0.0000; 0.0248 0.9679 0.8069; 0.2893 0.7244 0.8073; 0.1494 0.6506 0.5015; 0.3397 0.8510 0.4911; 0.5278 0.4858 0.8068; 0.2179 0.7749 0.1931; 0.3982 0.4010 0.5001; 0.5939 0.5966 0.5000; 0.7711 0.2220 0.8071; 0.4820 0.5317 0.1927; 0.6479 0.1521 0.4985; 0.8486 0.3422 0.5089; 0.7210 0.2926 0.1932; 0.9640 0.0291 0.1929; 0.7199 0.7719 0.7029; 0.9713 0.5239 0.6990; 0.5197 0.9756 0.2993; 0.4008 0.9135 0.0000; 0.7657 0.7250 0.2962; 0.8363 0.8412 0.0000; 0.9096 0.4055 0.0000; 0.8981 0.9011 0.4999"}}, "notes_on_the_results": {"doubts": ["The dopants have one of several orientations to the film, the same at every strain. In the stress-free cell, PBEsol's permittivity is 160 normal to this plane, and 71.0 to 160 over the planes that are equivalent without dopants or distortions.", "In r²SCAN+rVV10, PBEsol and the LDA the cell is polar, so its permittivity may be a frozen ferroelectric's, and far from that at room temperature."]}, "run_times": ["a search with the learned potential PET-MAD, 3 runs (12 to 47 atoms): 35 to 302 s each on 16 vCPUs (AMD EPYC).", "a search with the learned potential PET-MAD (47 atoms): 489 s on 32 vCPUs (AMD EPYC).", "PBEsol relaxation in VASP, 8 runs (47 atoms): 307 to 1,021 s each on 32 vCPUs (AMD EPYC, Intel Xeon).", "PBEsol forces on displaced atoms in VASP, 26 runs (47 atoms): 895 to 2,629 s each on 32 vCPUs (AMD EPYC, Intel Xeon).", "PBEsol relaxation in VASP (12 atoms): 243 s on 16 vCPUs (AMD EPYC).", "r²SCAN+rVV10 relaxation in VASP, 4 runs (47 atoms): 1,059 to 1,825 s each on 32 vCPUs (AMD EPYC).", "PBEsol permittivity and Born charges by perturbation theory in VASP, 3 runs (47 atoms): 2,541 to 4,740 s each on 32 vCPUs (AMD EPYC).", "r²SCAN+rVV10 forces on displaced atoms in VASP, 13 runs (47 atoms): 873 to 1,785 s each on 32 vCPUs (AMD EPYC, Intel Xeon).", "r²SCAN+rVV10 relaxation in VASP (12 atoms): 990 s on 16 vCPUs (AMD EPYC).", "r²SCAN+rVV10 relaxation under constant forces in VASP, 2 runs (47 atoms): 2,081 to 2,277 s each on 32 vCPUs (AMD EPYC).", "r²SCAN+rVV10 levels on a fine mesh in VASP (47 atoms): 874 s on 32 vCPUs (Intel Xeon).", "PBEsol relaxation under constant forces in VASP, 2 runs (47 atoms): 574 s each on 32 vCPUs (AMD EPYC).", "PBEsol levels on a fine mesh in VASP, 3 runs (47 atoms): 510 to 974 s each on 32 vCPUs (AMD EPYC).", "LDA relaxation in VASP, 2 runs (47 atoms): 334 to 993 s each on 32 vCPUs (AMD EPYC, Intel Xeon).", "LDA forces on displaced atoms in VASP, 8 runs (47 atoms): 213 to 1,439 s each on 32 vCPUs (AMD EPYC, Intel Xeon).", "LDA relaxation in VASP (12 atoms): 499 s on 16 vCPUs (AMD EPYC).", "LDA permittivity and Born charges by perturbation theory in VASP (47 atoms): 1,975 s on 32 vCPUs (AMD EPYC).", "LDA relaxation under constant forces in VASP, 2 runs (47 atoms): 326 to 464 s each on 32 vCPUs (AMD EPYC, Intel Xeon).", "LDA levels on a fine mesh in VASP (47 atoms): 456 s on 32 vCPUs (Intel Xeon).", "HSE06 single point in VASP, 2 runs (47 atoms): 1,563 to 1,633 s each on 32 vCPUs (AMD EPYC).", "dielectric-dependent hybrid single point in VASP (47 atoms): 1,118 s on 32 vCPUs (AMD EPYC)."]}